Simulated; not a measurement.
{"formula": "In(NO3)3", "space_group": "Cc", "property": "point defect", "of": {"defect": "Cl on O's site", "site": ["O", "4a", 0.1615, 0.0593, 0.0649]}, "method": {"name": "r²SCAN supercell at one k-point, searched from several starting structures in PBEsol, corrected for its size, and set against HSE06's band edges", "program": "VASP 6.6.1, with our DFT code for the band edges and the permittivity, and pydefect 0.10.1 for the correction"}, "notes": ["The remaining notes are on the crystal's structure and ground state.", "The gap in r²SCAN is typically 20 to 30% too narrow, by our tests."], "caution": "Some of these results are doubtful; see the notes after them.", "structure": {"cell": {"a": 13.713, "b": 7.641, "c": 8.842, "beta": 122.23}, "sites": [["In", "4a", 0, 0.2292, 0], ["N", "4a", 0.0294, 0.4918, 0.7616], ["N", "4a", 0.2309, 0.162, 0.1845], ["N", "4a", 0.4321, 0.4388, 0.6996], ["O", "4a", 0.0424, 0.3321, 0.8116], ["O", "4a", 0.0559, 0.3864, 0.3635], ["O", "4a", 0.1615, 0.0593, 0.0649], ["O", "4a", 0.1908, 0.2958, 0.2156], ["O", "4a", 0.3361, 0.1312, 0.2678], ["O", "4a", 0.3648, 0.3312, 0.5858], ["O", "4a", 0.4074, 0.5103, 0.8023], ["O", "4a", 0.4879, 0.0118, 0.5952], ["O", "4a", 0.5246, 0.4723, 0.7075]], "relaxed_in": "r²SCAN", "starting_structure": "a calculated one from the Alexandria database"}, "values": {"stable_charges": null, "transition_levels": null, "formation_energy_with_fermi_level_at_valence_band_top_eV": null, "formation_energy_with_fermi_level_in_mid_gap_eV": null}, "ground_state": {"method": "r²SCAN", "program": "our DFT code", "energy_above_hull_meV_per_atom": 0, "magnetic_order": "none"}, "notes_on_the_results": {"notes": ["Charges from +1 to −1 were calculated, in a supercell of 104 atoms whose images lie 11.7 Å apart. There, at one mean-value k-point, away from Γ, VASP relaxed 14 defect structures with PBEsol, and then, with r²SCAN, the best at each charge that the defect held. A relaxation stops, often at its first step in the second functional, once it is predicted to gain under 4 meV more in the first or 8 meV in the second, and that gain is counted. One that runs out of steps may have up to 50 meV left. The size correction (after Kumagai and Oba) uses a static permittivity of 4.3 to 5.6 by axis. Of three sites it is on the one that is lowest at a charge of +1, by 0.01 and 0.11 eV in PBEsol. Its other charges were started only there, and on another site its levels may differ. Of the nine sites that O has, only three were calculated.", "The band edges are HSE06's, by our DFT code, 5.3 eV apart. Aligned by the mean electrostatic potential, HSE06's valence-band top lies 0.97 eV below r²SCAN's, and its conduction-band bottom 0.54 eV above r²SCAN's, whose gap is 3.79 eV with the supercell's settings. Unless it is said below, a deep level stays put while those edges move, so its depth changes by that edge's shift.", "The defect's levels aren't settled, since at a charge of 0 a run didn't finish or didn't settle, and at a charge of −1 the whole cell rearranged.", "The study goes on without counting those runs of the defect, so none of the numbers below is settled. The perfect crystal itself may gain by the distortion that one of the defect's states sets off. As the Fermi level rises through the gap, the defect's charge goes from +1 to 0, then −1. (+1/0) isn't settled: it comes out 1.95 eV above the valence-band top and 3.35 eV below the conduction-band bottom, but would move towards the trapped hole's level by as much as that one is too deep. The crossing (+1/−1) doesn't depend on that, and lies 2.36 eV above the valence-band top. (0/−1) lies 2.77 eV above the valence-band top and 2.53 eV below the conduction-band bottom: its hole traps itself on and around one N (one with 2 O neighbours). That comes from the closed shell's own orbital, counted from the band edge, which avoids the self-interaction that spreads such a carrier. This level moves with that edge, so HSE06's shift is no part of its depth.", "At a charge of +1, it has 1 N at 1.75 Å, where O had 1 N at 1.25 Å, and lies 2.2 Å off the site, and 3 O atoms have moved 1.5 to 2.0 Å off their sites. At a charge of −1, it has 1 In at 2.32 Å, where O had 1 N at 1.25 Å and 1 In at 2.36 Å (of which 1 N is now 3.39 Å away), and lies 2.3 Å off the site, and one O atom has moved 1.9 Å away from the defect's site. At a charge of 0 the defect has the trapped hole. 34% of its orbital is on one N, with 53% in all on two O nearby. The N's 2 bonds to O, of 1.26 Å, shorten by 0.04 Å. The angle between those two bonds opens from 115° to 125°.", "Formation energy, not settled: 2.29 eV with the Fermi level in mid-gap (0.33 eV at the valence-band top and −0.24 eV at the conduction-band bottom), with chemical potentials, counted from the elements at 0 K, of −1.20 eV for Cl and 0.00 eV for O, in equilibrium with Cl₂ gas at 1000 K and 1 bar and solid In₂O₃ from the Materials Project. By these energies the crystal can't form from N₂ and O₂ at 1000 K and 1 bar (−1.03 eV for N and −1.10 eV for O), so the growth that needs the least of those gases is taken, whether or not it is the best. Where the energy is below zero, the defect would form until it had moved the Fermi level.", "At a charge of 0 the defect can capture an electron from the conduction-band bottom, which frees 2.53 eV. Its luminescence isn't settled, since its levels aren't, so these numbers are only for information. The atoms then move, by 5.9 amu^½ Å in mass-weighted distance, and give 1.42 eV to phonons, so the emission peaks at 1.11 eV. Of that relaxation, 0.38 eV is the correction for the cell's size, mostly for the ions' polarisation beyond it. The motion and its forces are only those within the cell. By the forces that set off that motion, the phonons' mean energy is 89 meV, and so the Huang–Rhys factor is 16. That makes the band 0.84 eV wide at half its height in the cold, and 0.86 eV at 300 K. The two states' parabolas cross 0.22 eV up, which is the classical barrier to capture without light. Any error in HSE06's gap passes into these energies.", "At a charge of 0 and −1 at least one starting structure didn't settle, or rearranged the whole cell, and is left out.", "These further numbers aren't settled. Another state at a charge of −1 isn't counted, since the whole cell rearranged. If it is counted, then by r²SCAN's own states, at +1 and −1, without the trapped one, (+1/−1) lies 2.31 eV above the valence-band top.", "At a charge of +1 and −1 it has moved so far that it is really an interstitial beside a vacancy. Only the nearest neighbours are listed, so longer bonds may be left out.", "The remaining notes are on the crystal's structure and ground state.", "The crystal's relaxation moved far from the starting structure."], "on_the_method": {"known_error": "Twenty donors' levels were 0.15 eV from measured ones on average, but the seven deeper than 0.1 eV were 0.4 off and the worst 1.4; formation energies were 0.5 eV off for Schottky and Frenkel pairs, nearly all in halides, and a like calculation of neutral oxygen vacancies was 0.8 eV off."}}, "run_times": {"this_property": ["Our DFT code, r²SCAN single point (26 atoms, 3×3×3 k-mesh): 17 s on 4 vCPUs (AMD EPYC).", "Our DFT code, HSE06 single point with band energies (26 atoms, 16 k-points, bands at 1 k-point): 93 s on 16 vCPUs (AMD EPYC).", "Our DFT code, r²SCAN single point with band energies (26 atoms, 60 k-points, bands at 4 k-points): 12 s on 16 vCPUs (AMD EPYC).", "Our DFT code, r²SCAN DFPT Γ-point phonons, permittivity and Born charges with their ground state (26 atoms, 3×3×3 k-mesh, further k-points of its own for the field's response): 82 s on 16 vCPUs (AMD EPYC).", "pydefect, finite-size charge corrections, 19 runs: 2 to 4 s each on 4 vCPUs, summing to 46 s.", "Its runs, timed or not, include those on the perfect crystal, and any on an element, but not those behind its hull of competing phases."]}}